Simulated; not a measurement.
{"subject": "Diffusion of one Cu adatom on Ta(110) under 1.5% of biaxial tension", "series": ["Adatoms on Ta(110) under 1.5% of biaxial tension, in which the adatom changes", "Cu adatoms on Ta(110), under strain, in which the biaxial strain changes"], "substrate": "The cell has Ta₆₄ and one adatom, in 11.58 × 11.58 Å at 109°, and is 22.5 Å high. It was cut from the bcc crystal (a = 3.294 Å in r²SCAN+rVV10), with close-packed rows along x, and its lowest 32 atoms are held. The clean slab was relaxed in each semilocal method, also from one random shake, which found nothing lower by over 0.02 eV. No other reconstruction was tried, whatever the real face does.", "method": {"r²SCAN+rVV10": "Plane-wave PAW in the DFT code, with a cutoff of 450 eV (the middle of a smooth one), 3 × 3 k-points centred on Γ, Gaussian smearing of 0.15 eV extrapolated to zero, and a dipole correction. Sites and saddles were run without spin, unless a test of each found a lower magnetic state. Each site and saddle is converged to 0.03 eV/Å on DFT's own forces, and each saddle's DFT curvature along its path is negative or nearly zero, unless a doubt says otherwise. Forces had an SCF tolerance of 1e-6 eV an atom, which is looser than the default. Each energy had the default, and the program's search for lower electronic states.", "PBEsol": "Converged in the same way at its own lattice constant (-0.4%), with a cutoff of 420 eV. Its points began at r²SCAN+rVV10's, and it had no search of its own for other sites or paths.", "RPBE": "Converged in the same way at its own lattice constant (+1.4%), with a cutoff of 420 eV. Its points began at r²SCAN+rVV10's, and it had no search of its own for other sites or paths.", "search": "The learned potential PET-MAD-S v1.6.0 and then PET-OMAD-S v1.0.0, corrected to this case's 10 r²SCAN+rVV10 points, proposed the structures. From 6 unlike places it found 1 site and traced 2 paths between sites, and 2 exchanges with one surface atom, of which DFT followed the lowest if it came within about 0.6 eV of the hops. Every energy here is DFT's, but which sites a saddle joins, and the stability of each point in other directions, rest on that corrected potential. An exchange that DFT didn't follow can still end far below the adatom's lowest site.", "left_out": "The energies have no zero-point or thermal part, and no spin–orbit coupling. The cell is neutral, and the surface has no defects but those named."}, "known_errors": ["No measurement on a strained, capped, alloyed or partly covered metal was compared. Against 87 measured barriers on flat faces, mostly of metals, r²SCAN+rVV10's median error is 26% (0.08 eV), more often too high than too low, which misses our mark of 20%. Between cases that share an adatom or a substrate and differ by over 0.1 eV, it has the right order in 169 of 186 pairs, with a mean error of 47% of the mean difference. The measurements have errors too, and those of different laboratories sometimes differ severalfold. On the 67 that all three have, the median errors are 25% in r²SCAN+rVV10, 26% in PBEsol and 19% in RPBE.", "Against 26 measured adsorption energies of metal atoms, nearly all on metals, r²SCAN+rVV10's median error is 26% (0.53 eV; always guessing the measured median gives 15%), and it binds too strongly in 21. That misses our mark of 10%.", "A harder search from other starts, begun on another potential, was made for 24 random cases of this sort. It changed none of 31 barriers by over 0.03 eV, and 2 more had a value in only one of the searches. Rearranged structures are only met by chance, and it met one over 0.1 eV below the usual search's lowest in 1 of those cases. In one its lowest site was 1.6 eV (20%) higher.", "In 15 random cases on flat metals, two more layers with a finer k-mesh and more vacuum changed barriers by a mean of 0.01 eV (2% of their mean size) and at most 0.03 eV, and adsorption energies by a mean of 0.04 eV (1% or less of their mean size) and at most 0.14 eV. In 1 case the larger cell gave no barrier. In one more the two cells' lowest sites were unlike structures, 2.8 eV apart.", "In 11 random cases on flat metals, a wider cell changed barriers by a mean of 0.01 eV (3% of their mean size) and at most 0.07 eV, and adsorption energies by a mean of 0.04 eV (1% of their mean size) and at most 0.11 eV. In one more the two cells' lowest sites were unlike structures, 1.1 eV apart."], "meanings": "An adsorption energy is from the clean slab and the free atom, and is negative where the atom binds. A barrier for hopping is the highest saddle on the lowest route that was found from the adatom's lowest site to a copy of it, less that site's energy. A structure counts as rearranged, and not as a site, if an atom of the slab has left its place, or if the adatom lies over 2 Å below where it would touch the slab from above (by covalent radii).", "energies_eV": {"barrier for hopping, in the easiest direction": {"r²SCAN+rVV10": 0.331, "PBEsol": 0.351, "RPBE": 0.292}, "adsorption energy": {"r²SCAN+rVV10": -4.096, "PBEsol": -4.031, "RPBE": -3.265}}, "agreement_between_methods": ["The barrier for hopping spans 0.059 eV among these 3 methods, or 18% of their mean size.", "The adsorption energy spans 0.831 eV among these 3 methods, or 22% of their mean size.", "They agree on the sign of each energy that more than one of them gives."], "rates_per_second": {"about": "At 25, 100, 250 and 400 °C, for crossing one copy of that saddle from the site that its barrier counts from, by transition-state theory with no tunnelling or recrossing. Every method takes r²SCAN+rVV10's prefactors, which treat the adatom alone, on a held slab, as a quantum harmonic oscillator. The prefactors haven't been checked against measurements, and an error of 0.1 eV in a barrier changes a rate 49-fold at 25 °C and 5.6-fold at 400 °C.", "hopping, in the easiest direction": {"prefactor": "1.1e12, 1.1e12, 1.1e12, 1.1e12 (from vibrations of 1.1, 3.7 and 5.2 THz at the site, and 3.4 and 5.5 THz across the saddle)", "r²SCAN+rVV10": "2.8e6, 3.8e7, 7.2e8, 3.7e9", "PBEsol": "1.3e6, 2.0e7, 4.6e8, 2.6e9", "RPBE": "1.3e7, 1.3e8, 1.7e9, 7.3e9", "fastest_over_slowest": "9.9, 6.3, 3.7, 2.8"}}, "routes_in_r²SCAN+rVV10": {"barrier for hopping, in the easiest direction": "Routes of this height span the whole plane. On the corrected potential one of them has 1 move, of 2.9 Å, and advances by (1.0, -2.7) Å."}, "sites_and_saddles_in_r²SCAN+rVV10": {"lowest site": {"place": "a long bridge (the lattice's own site)", "nearest_neighbours_A": "2 Ta at 2.56, 1 Ta at 2.92, 1 Ta at 2.93", "height_over_the_clean_slab's_outermost_atom_A": 1.86, "most_displaced_atom_of_the_slab": "Ta, by 0.09 Å", "adatom's_Bader_charge_e": -0.47, "adatom's_Hirshfeld_moment_muB": 0.0, "change_in_the_work_function_eV": -0.19, "atoms_around_the_adatom_A": "Cu 0.00 0.00 0.00; Ta 1.02 1.43 -1.86; Ta -1.01 -1.44 -1.86; Ta -1.87 1.32 -1.82; Ta 1.88 -1.33 -1.82; Ta 0.01 0.00 -4.04"}, "saddle of the hop": {"energy_over_the_lowest_site_eV": 0.331, "place": "a short bridge", "nearest_neighbours_A": "2 Ta at 2.51", "height_over_the_clean_slab's_outermost_atom_A": 1.97, "most_displaced_atom_of_the_slab": "Ta, by 0.09 Å", "adatom's_Bader_charge_e": -0.43, "adatom's_Hirshfeld_moment_muB": 0.0, "change_in_the_work_function_eV": -0.23, "adatom's_rough_share_of_the_motion_along_the_path": 0.98, "atoms_around_the_adatom_A": "Cu 0.00 0.00 0.00; Ta 1.51 0.00 -2.01; Ta -1.51 0.00 -2.01; Ta 0.46 2.68 -1.90; Ta -0.47 -2.68 -1.90; Ta -2.43 2.75 -1.95; Ta 2.42 -2.75 -1.95"}}, "clean_surface": {"work_function_eV": {"r²SCAN+rVV10": 4.93, "PBEsol": 4.83, "RPBE": 4.6}, "top_layer's_d_band_centre_from_the_Fermi_level_eV": {"r²SCAN+rVV10": {"Ta": 1.22}}}, "free_atom": {"moment_muB": {"r²SCAN+rVV10": 1.0, "PBEsol": 1.0, "RPBE": 1.0}}, "run_times": ["r²SCAN+rVV10 relaxation of a bulk metal in the DFT code (1 atoms): 12 s on 8 vCPUs (AMD EPYC).", "r²SCAN+rVV10 relaxation of a clean slab (64 atoms): 975 s on 16 vCPUs (AMD EPYC).", "search for sites and paths on the learned potential PET-MAD-S v1.6.0 (65 atoms): 92 s on 8 vCPUs (Intel Xeon).", "r²SCAN+rVV10 single points that steer the search in the DFT code, 2 runs (65 atoms): 306 to 351 s each on 16 vCPUs (AMD EPYC, Intel Xeon).", "search for sites and paths on the learned potential PET-OMAD-S v1.0.0, corrected to the DFT points so far, 2 runs (65 atoms): 125 to 163 s each on 8 vCPUs (AMD EPYC).", "r²SCAN+rVV10 points that settle a minimum, and its search for lower states, in the DFT code (65 atoms): 1,848 s on 16 vCPUs (AMD EPYC).", "r²SCAN+rVV10 points that settle a saddle, and its search for lower states, in the DFT code (65 atoms): 1,301 s on 16 vCPUs (AMD EPYC).", "r²SCAN+rVV10 single point of a clean slab, with the search for lower states, in the DFT code (64 atoms): 999 s on 16 vCPUs (AMD EPYC).", "r²SCAN+rVV10 states of a free atom in the DFT code (1 atoms): 31 s on 8 vCPUs (AMD EPYC).", "r²SCAN+rVV10 single points for the adatom's vibrations in the DFT code, 2 runs (65 atoms): 410 to 2,197 s each on 16 vCPUs (AMD EPYC, Intel Xeon).", "PBEsol relaxation of a bulk metal in the DFT code (1 atoms): 8 s on 8 vCPUs (AMD EPYC).", "PBEsol relaxation of a clean slab, 2 runs (64 atoms): 60 to 482 s each on 16 vCPUs (AMD EPYC, AMD EPYC 9755).", "PBEsol single point of a clean slab, with the search for lower states, in the DFT code (64 atoms): 620 s on 16 vCPUs (Intel Xeon).", "PBEsol states of a free atom in the DFT code (1 atoms): 11 s on 8 vCPUs (AMD EPYC).", "PBEsol points that settle a minimum, and its search for lower states, in the DFT code (65 atoms): 1,180 s on 16 vCPUs (AMD EPYC 9755).", "PBEsol points that settle a saddle, and its search for lower states, in the DFT code (65 atoms): 687 s on 16 vCPUs (Intel Xeon).", "RPBE relaxation of a bulk metal in the DFT code (1 atoms): 9 s on 8 vCPUs (AMD EPYC).", "RPBE relaxation of a clean slab, 2 runs (64 atoms): 84 to 898 s each on 16 vCPUs (Intel Xeon, Intel Xeon 6975P-C).", "RPBE single point of a clean slab, with the search for lower states, in the DFT code (64 atoms): 515 s on 16 vCPUs (AMD EPYC).", "RPBE states of a free atom in the DFT code (1 atoms): 11 s on 8 vCPUs (AMD EPYC).", "RPBE points that settle a minimum, and its search for lower states, in the DFT code (65 atoms): 553 s on 16 vCPUs (AMD EPYC).", "RPBE points that settle a saddle, and its search for lower states, in the DFT code (65 atoms): 1,377 s on 16 vCPUs (AMD EPYC 9755)."]}